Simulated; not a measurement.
{"material": "amorphous Al₅₅Hf₄₀Sr₅ oxide", "family": "amorphous high-κ oxides", "design": {"base": "Al", "second": "Hf", "second_percent": 40, "third": "Sr", "third_percent": 5, "fourth": null, "fourth_percent": 0, "nitrogen": 0}, "nominal_atomic_percent": {"Al": 20.56, "Hf": 14.95, "O": 62.62, "Sr": 1.87}, "method": "One cell of this glass, which learned potentials quenched from the melt and DFT then relaxed. One cell's values scatter about the glass's. Springs kept the hot anions from pairing. So fast a quench leaves more disorder than a real glass has, and the composition may really crystallise or unmix. VASP then calculated the cells in r²SCAN+rVV10 at one k-point, without spin. A cell counts as relaxed if no force is over 0.15 eV/Å. A learned potential proposes how the ions follow a strain or a field, and directions in which it slides are pinned. That can leave one cell's modulus a fifth too high. The moduli are Voigt's averages, an upper bound. Neighbours are counted within 1.32 times the cation's usual distance to its three nearest anions, and their means are over the cations. The mean bond length averages each kind of bond's median. The formation energy is from the elements' crystals and molecules, whose runs had their own cutoff and k-meshes, with no correction. The electrons' responses are plain r²SCAN's. The spectrum is of independent electrons on a finer mesh, with the empty bands raised by HSE06's shift. Tauc's line is fitted where α is 30,000 to 200,000 per cm, and no gap is given where it ends well below the cells' lowest transitions. The index is at 633 nm, from ε∞ in a finite field, with that spectrum's dispersion.", "check_against_measurements": {"summary": "Against measurements on dense films and bulk glasses of oxides and oxynitrides, this method's mean error, and its root-mean-square error in a change, were: density 1% low and 5% (45 cases); Young's modulus 18% low and 21% (29 cases); index 1% high and 3% (34 cases); dielectric constant κ 3% low and 37% (76 cases); Tauc gap 13% low and 23% (31 cases, and 1 with no value). Over amorphous materials of all sorts, they were 1% high and 2% for 50 bond lengths, and 1% high and 13% for 53 coordination numbers. No formation energy or thermal conductivity was compared.", "properties": {"density": {"bar": "met", "least_change_taken_as_resolved": "12%"}, "Young's modulus": {"bar": "missed, with an error in a change of 21% (23% among films), against a bar of 11% and 64% for predicting no change", "least_change_taken_as_resolved": "26%"}, "refractive index": {"bar": "missed, with an error in a change of 4.1% among films, against a bar of 3.5% and 19% for predicting no change", "least_change_taken_as_resolved": "7%"}, "dielectric constant κ": {"bar": "missed, with an error in a change of 37% (45% among films), against a bar of 15% and 90% for predicting no change", "least_change_taken_as_resolved": "57%"}, "Tauc gap": {"bar": "missed, with an error in a change of 23%, against a bar of 9% and 39% for predicting no change", "least_change_taken_as_resolved": "26%"}, "mean bond length": {"bar": "missed, with an error in a change of 2.7% among films, against a bar of 2% and 22% for predicting no change", "least_change_taken_as_resolved": "4%"}, "mean coordination number": {"bar": "missed, with an error in a change of 13% (15% among films), against a bar of 10% and 69% for predicting no change", "least_change_taken_as_resolved": "17%"}}}, "atoms_in_the_cell": {"Al": 20, "Hf": 15, "O": 62, "Sr": 2}, "density_g_per_cm3": 6.24, "youngs_modulus_gpa": 150.384, "mean_coordination": 5.595, "mean_bond_length_angstrom": 2.044, "formation_energy_ev_per_atom": -3.437, "static_dielectric_constant": 13.796, "refractive_index": 1.873, "tauc_gap_ev": 5.56, "bulk_modulus_gpa": 112.327, "shear_modulus_gpa": 58.888, "electronic_dielectric_constant": 3.43, "hse06_gap_between_levels_at_gamma_ev": 5.291, "failures": [], "structure_from_the_learned_potential": {"cubic_cell_side_angstrom": 10.543, "positions_angstrom": {"Al": [[7.766, 2.513, 9.24], [2.137, 9.912, 3.794], [0.069, 6.63, 6.528], [2.465, 7.949, 1.28], [2.076, 0.257, 9.991], [1.58, 3.027, 10.502], [6.453, 7.181, 8.34], [0.97, 7.364, 3.628], [7.718, 9.548, 2.678], [9.032, 0.406, 5.406], [7.394, 2.689, 6.408], [2.591, 4.742, 1.976], [2.016, 9.074, 6.514], [3.901, 1.044, 5.942], [5.438, 4.652, 6.966], [1.237, 4.353, 4.644], [10.242, 9.86, 7.797], [8.486, 5.412, 7.782], [6.015, 1.291, 4.305], [3.266, 7.252, 8.635]], "Hf": [[4.727, 4.085, 4.043], [6.5, 9.997, 7.566], [8.317, 8.178, 10.52], [8.649, 5.234, 0.33], [2.788, 3.954, 7.402], [9.433, 0.542, 0.147], [6.89, 2.18, 1.531], [0.305, 2.113, 2.559], [10.427, 2.684, 7.412], [4.756, 9.902, 1.56], [6.096, 6.881, 2.138], [4.766, 1.819, 9.244], [4.824, 4.888, 10.368], [0.947, 5.781, 9.702], [8.309, 8.135, 5.178]], "O": [[3.868, 10.018, 3.298], [9.424, 9.53, 9.346], [4.244, 7.723, 1.767], [5.526, 0.17, 5.779], [7.737, 1.557, 5.152], [8.824, 3.677, 6.672], [8.805, 9.886, 4.099], [6.221, 3.709, 5.727], [3.352, 8.313, 7.293], [6.891, 8.222, 3.753], [0.012, 4.275, 0.202], [1.781, 6.34, 2.222], [6.374, 5.851, 0.429], [2.001, 8.346, 4.811], [8.058, 6.663, 9.11], [7.99, 3.913, 1.614], [6.824, 8.784, 9.157], [8.998, 1.583, 1.912], [8.831, 6.486, 6.275], [1.286, 3.336, 8.705], [1.447, 8.771, 2.489], [3.01, 9.701, 0.473], [1.009, 0.724, 3.62], [2.923, 1.85, 9.946], [2.348, 5.828, 8.067], [6.263, 2.875, 3.305], [5.109, 1.138, 0.738], [4.415, 4.665, 1.882], [8.532, 9.738, 6.693], [0.955, 5.988, 5.152], [8.24, 4.178, 9.14], [5.883, 5.789, 3.841], [2.658, 4.686, 0.017], [6.393, 8.155, 6.716], [0.771, 1.228, 0.4], [4.005, 4.885, 5.989], [4.914, 0.014, 8.573], [10.435, 3.612, 3.801], [6.566, 8.821, 1.314], [6.527, 0.373, 2.831], [8.976, 9.546, 1.372], [2.588, 10.511, 5.67], [6.706, 5.642, 7.42], [1.355, 3.385, 6.109], [8.158, 6.793, 1.664], [4.369, 2.067, 4.591], [2.73, 4.355, 3.759], [4.852, 6.652, 9.056], [4.641, 4.005, 8.462], [7.549, 1.159, 10.362], [6.06, 3.196, 10.31], [10.048, 6.874, 10.527], [0.372, 8.381, 6.936], [9.442, 1.815, 8.927], [2.255, 7.371, 10.113], [10.309, 0.871, 6.528], [10.35, 5.568, 7.957], [1.825, 3.121, 1.733], [1.329, 10.293, 8.472], [6.821, 1.875, 7.863], [3.693, 2.084, 7.327], [9.757, 7.44, 4.046]], "Sr": [[4.583, 8.136, 5.037], [8.263, 4.741, 3.955]]}}, "structure_relaxed_by_dft": {"cubic_cell_side_angstrom": 10.528, "positions_angstrom": {"Al": [[7.741, 2.504, 9.229], [2.123, 9.896, 3.809], [0.063, 6.628, 6.516], [2.457, 7.942, 1.29], [2.078, 0.256, 9.959], [1.593, 3.018, 10.496], [6.457, 7.172, 8.317], [0.942, 7.354, 3.621], [7.701, 9.511, 2.673], [9.026, 0.418, 5.391], [7.377, 2.686, 6.381], [2.607, 4.74, 1.976], [2.006, 9.08, 6.527], [3.883, 1.037, 5.924], [5.417, 4.65, 6.956], [1.242, 4.341, 4.635], [10.216, 9.865, 7.782], [8.477, 5.392, 7.765], [5.994, 1.28, 4.29], [3.267, 7.249, 8.628]], "Hf": [[4.737, 4.078, 4.045], [6.483, 9.992, 7.546], [8.316, 8.162, 10.5], [8.648, 5.222, 0.329], [2.783, 3.938, 7.398], [9.411, 0.544, 0.145], [6.897, 2.183, 1.538], [0.316, 2.108, 2.537], [10.396, 2.716, 7.414], [4.748, 9.893, 1.566], [6.08, 6.855, 2.128], [4.775, 1.806, 9.238], [4.832, 4.883, 10.34], [0.961, 5.759, 9.693], [8.266, 8.135, 5.188]], "O": [[3.852, 9.999, 3.303], [9.432, 9.511, 9.34], [4.23, 7.715, 1.786], [5.508, 0.167, 5.77], [7.715, 1.551, 5.13], [8.798, 3.691, 6.646], [8.78, 9.857, 4.104], [6.177, 3.688, 5.723], [3.355, 8.298, 7.275], [6.868, 8.194, 3.74], [0.026, 4.255, 0.228], [1.78, 6.331, 2.225], [6.386, 5.841, 0.411], [1.974, 8.328, 4.819], [8.057, 6.645, 9.091], [7.98, 3.923, 1.634], [6.827, 8.768, 9.127], [8.984, 1.594, 1.894], [8.81, 6.486, 6.275], [1.28, 3.359, 8.711], [1.431, 8.762, 2.493], [3.001, 9.694, 0.477], [0.967, 0.709, 3.625], [2.919, 1.847, 9.911], [2.352, 5.825, 8.063], [6.243, 2.86, 3.298], [5.095, 1.155, 0.747], [4.437, 4.702, 1.884], [8.516, 9.749, 6.697], [0.926, 5.97, 5.133], [8.254, 4.157, 9.122], [5.888, 5.786, 3.861], [2.672, 4.676, 0.029], [6.398, 8.137, 6.683], [0.775, 1.229, 0.392], [3.987, 4.905, 5.984], [4.906, 0.0, 8.576], [10.431, 3.613, 3.773], [6.55, 8.786, 1.303], [6.515, 0.358, 2.819], [8.948, 9.534, 1.372], [2.553, 10.509, 5.656], [6.697, 5.623, 7.415], [1.347, 3.382, 6.105], [8.153, 6.767, 1.675], [4.344, 2.062, 4.575], [2.74, 4.361, 3.759], [4.856, 6.642, 9.041], [4.638, 3.991, 8.45], [7.523, 1.142, 10.342], [6.085, 3.193, 10.28], [10.037, 6.852, 10.507], [0.356, 8.377, 6.924], [9.426, 1.803, 8.917], [2.259, 7.36, 10.107], [10.284, 0.902, 6.524], [10.338, 5.545, 7.938], [1.863, 3.103, 1.74], [1.341, 10.275, 8.43], [6.815, 1.855, 7.839], [3.695, 2.079, 7.31], [9.703, 7.398, 4.029]], "Sr": [[4.542, 7.999, 5.016], [8.344, 4.871, 3.931]]}}, "run_times": ["melt and quench on the learned potential PET-MAD-S 1.6 (with VASP's single points, to correct its pressure), 6 runs (99 to 104 atoms): 2,750 to 7,902 s each on 4 vCPUs (AMD EPYC, Intel Xeon).", "r²SCAN+rVV10 relaxation in VASP, 6 runs (99 to 104 atoms): 269 to 944 s each on 16 vCPUs (AMD EPYC, Intel Xeon).", "r²SCAN response to a field in VASP, 4 runs (99 to 104 atoms): 1,015 to 1,856 s each on 16 vCPUs (AMD EPYC, Intel Xeon).", "r²SCAN+rVV10 force constants in VASP, 4 runs (99 to 104 atoms): 782 to 1,165 s each on 16 vCPUs (AMD EPYC).", "r²SCAN+rVV10 elastic constants in VASP, 6 runs (99 to 104 atoms): 1,136 to 4,214 s each on 16 vCPUs (AMD EPYC, Intel Xeon).", "HSE06 levels in VASP, 4 runs (99 to 104 atoms): 150 to 275 s each on 16 vCPUs (AMD EPYC).", "r²SCAN optical spectrum in VASP, 4 runs (99 to 104 atoms): 363 to 706 s each on 16 vCPUs (AMD EPYC, Intel Xeon)."]}